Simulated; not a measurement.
{"series": "recombinative desorption, as the cover of the other sites changes (reaction: Cl* + H* → HCl(g); crystal: Ge; face: (001)-2×1; at facing atoms of two dimer rows (Ge–Cl and Ge–H))", "what_changes": "the cover of the other sites", "about": "These values are gathered from the members' own records, and the series may have further members that aren't given here. A pair of members is compared in the methods that have both. The methods disagree on it if two put it in opposite orders, each by more than any stated margin, and it's otherwise too close to tell if one is within that margin. Signs are counted likewise. A percentage is null where the mean size is within the margin. Agreement between methods doesn't show that they're right.", "quantities": [{"quantity": "the largest rise on the whole way from the reactants to the products, any desorption included, in eV", "methods_and_checks": ["Plane-wave PAW DFT on slabs in the DFT code, with no zero-point terms. A learned potential proposed the structures, r²SCAN+rVV10 converged them, and any other method is a single point on those. This sort of step missed our check against measurements. Against 6 measured barriers to the desorption of H₂ from Si, Ge and diamond, and of HCl and HBr from Ge, with zero-point terms added and the lowest of our mechanisms for each, r²SCAN+rVV10 was off by 0.33 eV on average (15% of their mean size), and too high in 4. On the same structures the error was 0.34 eV (15%) in HSE06-D3(BJ), 0.43 eV (19%) in rev-vdW-DF2, 0.49 eV (21%) in RPBE. Of 8 differences over 0.3 eV between those cases, r²SCAN+rVV10 had the right sign in 8, and was off by 0.63 eV (39%) on average. Most of the references rest on desorption peaks with an assumed prefactor, and are uncertain by about 15%. The largest misses, on diamond, are each for one mechanism. RPBE has no dispersion term, so can put a state that dispersion binds, as it does a large adsorbed molecule, far too high. The methods' agreement is therefore also counted without it."], "members": [{"member": "H", "note": "No saddle was found. Its own record lists a doubt.", "r²SCAN+rVV10": 2.39, "HSE06-D3(BJ)": 2.43, "rev-vdW-DF2": 2.19, "RPBE": 1.89}, {"member": "none", "r²SCAN+rVV10": 1.64, "HSE06-D3(BJ)": 1.55, "rev-vdW-DF2": 1.33, "RPBE": 1.18}], "agreement": {"margin": 0.03, "all methods but RPBE": {"on_each_member's_sign": {"agree": 2, "disagree": 0}, "on_each_pair's_order": {"agree": 1, "disagree": 0}}, "all methods": {"on_each_member's_sign": {"agree": 2, "disagree": 0}, "on_each_pair's_order": {"agree": 1, "disagree": 0}}, "HSE06-D3(BJ) against r²SCAN+rVV10": {"on_each_member's_sign": {"agree": 2, "disagree": 0}, "on_each_pair's_order": {"agree": 1, "disagree": 0}, "mean_difference": -0.025, "mean_absolute_difference_as_percent_of_the_mean_size": 3.2, "mean_absolute_difference_in_changes_between_members_as_percent_of_their_mean_size": 17.3}, "rev-vdW-DF2 against r²SCAN+rVV10": {"on_each_member's_sign": {"agree": 2, "disagree": 0}, "on_each_pair's_order": {"agree": 1, "disagree": 0}, "mean_difference": -0.255, "mean_absolute_difference_as_percent_of_the_mean_size": 12.7, "mean_absolute_difference_in_changes_between_members_as_percent_of_their_mean_size": 14.7}, "RPBE against r²SCAN+rVV10": {"on_each_member's_sign": {"agree": 2, "disagree": 0}, "on_each_pair's_order": {"agree": 1, "disagree": 0}, "mean_difference": -0.48, "mean_absolute_difference_as_percent_of_the_mean_size": 23.8, "mean_absolute_difference_in_changes_between_members_as_percent_of_their_mean_size": 5.3}}}, {"quantity": "the reaction energy, in eV", "methods_and_checks": ["Plane-wave PAW DFT on slabs in the DFT code, with no zero-point terms. A learned potential proposed the structures, r²SCAN+rVV10 converged them, and any other method is a single point on those. This sort of step missed our check against measurements. Against 6 measured barriers to the desorption of H₂ from Si, Ge and diamond, and of HCl and HBr from Ge, with zero-point terms added and the lowest of our mechanisms for each, r²SCAN+rVV10 was off by 0.33 eV on average (15% of their mean size), and too high in 4. On the same structures the error was 0.34 eV (15%) in HSE06-D3(BJ), 0.43 eV (19%) in rev-vdW-DF2, 0.49 eV (21%) in RPBE. Of 8 differences over 0.3 eV between those cases, r²SCAN+rVV10 had the right sign in 8, and was off by 0.63 eV (39%) on average. Most of the references rest on desorption peaks with an assumed prefactor, and are uncertain by about 15%. The largest misses, on diamond, are each for one mechanism. RPBE has no dispersion term, so can put a state that dispersion binds, as it does a large adsorbed molecule, far too high. The methods' agreement is therefore also counted without it."], "members": [{"member": "H", "note": "Its own record lists a doubt.", "r²SCAN+rVV10": 2.39, "HSE06-D3(BJ)": 2.43, "rev-vdW-DF2": 2.19, "RPBE": 1.89}, {"member": "none", "r²SCAN+rVV10": 1.64, "HSE06-D3(BJ)": 1.55, "rev-vdW-DF2": 1.33, "RPBE": 0.99}], "agreement": {"margin": 0.03, "all methods but RPBE": {"on_each_member's_sign": {"agree": 2, "disagree": 0}, "on_each_pair's_order": {"agree": 1, "disagree": 0}}, "all methods": {"on_each_member's_sign": {"agree": 2, "disagree": 0}, "on_each_pair's_order": {"agree": 1, "disagree": 0}}, "HSE06-D3(BJ) against r²SCAN+rVV10": {"on_each_member's_sign": {"agree": 2, "disagree": 0}, "on_each_pair's_order": {"agree": 1, "disagree": 0}, "mean_difference": -0.025, "mean_absolute_difference_as_percent_of_the_mean_size": 3.2, "mean_absolute_difference_in_changes_between_members_as_percent_of_their_mean_size": 17.3}, "rev-vdW-DF2 against r²SCAN+rVV10": {"on_each_member's_sign": {"agree": 2, "disagree": 0}, "on_each_pair's_order": {"agree": 1, "disagree": 0}, "mean_difference": -0.255, "mean_absolute_difference_as_percent_of_the_mean_size": 12.7, "mean_absolute_difference_in_changes_between_members_as_percent_of_their_mean_size": 14.7}, "RPBE against r²SCAN+rVV10": {"on_each_member's_sign": {"agree": 2, "disagree": 0}, "on_each_pair's_order": {"agree": 1, "disagree": 0}, "mean_difference": -0.575, "mean_absolute_difference_as_percent_of_the_mean_size": 28.5, "mean_absolute_difference_in_changes_between_members_as_percent_of_their_mean_size": 20.0}}}]}